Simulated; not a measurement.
{"material": "amorphous SiO₂/largely crystalline HfO₂ with an oxide layer of 75% V and 25% Ti", "family": "dipole layers between amorphous silica and largely crystalline hafnia", "design": {"dopant": "V", "codopant": "Ti", "share": 25}, "added_cations_1e14_per_cm2": {"Ti": 1.81, "V": 5.44}, "method": "Learned potentials made this structure. NEP89 quenched the two films, and PET-MAD relaxed them, and then, with every mass set to 25 u, melted the middle of the stack at 5000 K, held it at 3200 K for 4.5 ps, cooled it to 1400 K in 9 ps and then to 100 K, and relaxed it. r²SCAN at 500 eV (PAW, Γ point, dipole correction) then relaxed it for up to 12 steps, towards 0.12 eV/Å. Atoms tagged 0 stayed where the potentials put them, and those tagged 2 moved as one body. The undoped stacks' and crystalline oxides' values were calculated beforehand in the DFT code, with the same PAW files. A threshold shift is the vacuum step of a blank, which is the same stack with a layer of HfO₂, less this stack's.", "check_against_measurements": "This method missed its check: for six elements, differences between mean shifts were 0.32 V off, where 0.25 was allowed and predicting no change gives 0.44. That supports a large change's direction, and not its size. The other quantities are unchecked. Measured with Ti alone, in other stacks: about +0.25 V for 1 nm of its oxide (Maeng et al., Applied Physics Letters 96, 082905, 2010). No measured shift was compared for V.", "limits": "There is no silicon channel, gate metal or fixed charge, and the layer was put at the interface by hand. The potentials have no explicit long-range electrostatics. PET-MAD's energies favour large dipoles more than r²SCAN's do, so it probably exaggerates differences between layers. The slab's free faces can set its gap. The melt's height is fixed by an assumed volume for each oxide, which the added thickness mostly repeats.", "note": "This is one small glass. Its step scatters from glass to glass by 0.6 to 1.2 V, depending on the layer, so only the mean of many is a prediction. A state's shares are as the DFT code divides it among the atoms, and another division would give other shares.", "zero_of_the_shifts": "The blank only adds HfO₂ to HfO₂, which should shift nothing, yet its vacuum step lies 0.26 ± 0.05 V from that of the stack with no layer, for an unknown cause. So the zero of these shifts is unsure by about that much, and those from the blank were mostly more negative than the measured ones. This layer's mean shift is negative from the blank and positive from the stack with no layer, so the calculation doesn't show which way it moves a threshold.", "threshold_shift_of_all_cells_V": {"mean": -0.222, "standard_error": 0.061, "cells": 125, "mean_from_the_stack_with_no_layer": 0.061}, "r2SCAN": {"vacuum_step_hafnia_less_silica_eV": 0.302, "slab_gap_eV": 1.721, "highest_filled_state_shares": {"Si": 0.0, "O": 0.95, "Hf": 0.04, "V": 0.0, "Ti": 0.0}, "lowest_empty_state_shares": {"Si": 0.01, "O": 0.24, "Hf": 0.01, "V": 0.74, "Ti": 0.0}, "threshold_shift_V": -1.706, "largest_force_left_eV_per_angstrom": 0.106, "dopants": {"Ti": {"effective_coordination_number": 3.9, "oxygen_bond_angstrom": 1.846, "share_of_its_oxygens_on_Si": 0.38, "share_of_its_oxygens_on_Hf": 0.25}, "V": {"effective_coordination_number": 4.06, "oxygen_bond_angstrom": 1.749, "share_of_its_oxygens_on_Si": 0.09, "share_of_its_oxygens_on_Hf": 0.65}}, "Si_O_Si_bridges": 45, "oxygens_on_one_Si": 5, "O_O_bonds": 0}, "structure_from_the_learned_potentials": {"cell_angstrom": [10.5, 10.5, 30.0], "elements": "Si O Si O O Si Si O Si O O O O Si O Si O O O O Si O Si O O Si Si Si O O O O Si O O Si O O O Si O O O Si O Si O O O O O O O Si Si O O O O O O O Si Si Si O Si O O Si O O O Hf O O O Hf Hf O Hf O O O O O O O O O O Hf O O O Hf O O O Hf O O O O O Hf O O O Hf O Hf O Hf Hf O Hf O O O O O Hf Hf O Hf Hf O O O Hf O Hf Hf O O Hf O O O Hf O Hf Hf O V O O O O V O O O O Ti V V O O O O V O O O Ti O O V O", "tags": "000011000110111111111010000111101010110101001101010011001110000000001100122111212212122122211111112122112221221221221211122211112212211221222111111111111111111111111111111", "positions_angstrom": [[4.75, 7.036, 8.801], [2.42, 5.132, 6.055], [0.911, 1.338, 6.32], [9.968, 1.146, 5.551], [8.3, 0.731, 12.158], [7.2, 5.532, 9.456], [4.015, 5.354, 6.433], [6.361, 6.863, 9.011], [9.177, 10.267, 5.984], [10.288, 8.083, 10.074], [5.73, 0.452, 12.016], [8.077, 5.046, 8.154], [1.822, 3.698, 12.756], [4.298, 0.549, 11.282], [5.865, 4.704, 10.024], [0.1, 8.139, 11.693], [3.176, 4.559, 10.345], [9.62, 7.076, 12.422], [4.536, 0.824, 9.677], [2.275, 8.662, 9.467], [1.761, 4.684, 9.546], [4.184, 5.686, 8.042], [2.926, 8.282, 10.893], [8.884, 2.545, 8.266], [4.571, 6.675, 5.645], [6.017, 2.934, 6.408], [1.333, 4.062, 6.649], [6.964, 1.405, 11.582], [7.463, 7.693, 15.008], [3.923, 3.336, 14.262], [3.65, 9.564, 11.494], [9.097, 10.41, 7.624], [0.431, 3.488, 11.967], [2.568, 8.235, 5.664], [3.472, 1.744, 12.014], [8.727, 3.839, 7.293], [10.429, 9.691, 12.135], [7.02, 1.347, 9.935], [7.56, 3.459, 6.203], [8.767, 5.677, 12.223], [10.188, 4.301, 6.655], [6.697, 2.894, 12.171], [1.618, 2.688, 5.814], [0.97, 7.788, 9.017], [1.385, 6.223, 9.215], [9.809, 0.599, 11.614], [4.386, 8.223, 7.741], [0.106, 1.91, 12.093], [6.209, 0.022, 7.66], [9.816, 0.634, 10.004], [0.701, 8.116, 7.482], [10.209, 9.089, 5.464], [0.64, 3.942, 10.422], [2.851, 2.569, 13.3], [6.171, 10.5, 6.03], [0.667, 1.459, 7.92], [8.226, 5.728, 10.671], [4.817, 5.091, 12.435], [4.11, 7.056, 10.376], [5.818, 1.536, 5.568], [7.659, 10.104, 5.454], [1.819, 3.884, 8.17], [4.148, 8.184, 6.118], [5.887, 1.155, 8.77], [1.2, 8.951, 6.178], [4.926, 4.071, 6.015], [9.696, 1.158, 8.51], [5.078, 9.391, 5.529], [9.745, 4.422, 12.495], [4.562, 5.102, 10.901], [1.77, 10.483, 6.19], [5.759, 2.565, 7.979], [4.198, 7.904, 20.512], [4.331, 2.504, 24.122], [0.33, 9.508, 22.533], [6.722, 4.159, 20.914], [9.46, 4.105, 20.492], [5.289, 9.594, 20.356], [6.996, 7.754, 23.019], [8.128, 1.059, 16.326], [4.333, 6.003, 24.121], [3.187, 0.755, 24.544], [9.252, 0.736, 20.954], [5.63, 7.753, 24.491], [4.12, 9.358, 18.405], [0.332, 6.006, 22.533], [5.581, 9.507, 22.535], [9.459, 7.854, 20.575], [0.378, 4.254, 24.488], [8.107, 2.504, 22.73], [8.109, 6.005, 22.728], [2.494, 4.465, 19.023], [6.727, 7.621, 20.639], [2.437, 10.358, 16.186], [1.243, 9.297, 18.817], [5.303, 5.977, 20.272], [8.258, 3.424, 17.164], [6.85, 9.823, 19.061], [8.437, 4.254, 24.541], [10.385, 6.012, 20.438], [5.578, 2.506, 22.535], [3.189, 7.755, 24.543], [6.531, 3.203, 14.946], [1.484, 7.82, 20.902], [0.327, 2.503, 22.53], [9.582, 2.503, 24.118], [3.186, 4.255, 24.546], [9.254, 1.927, 18.841], [5.628, 4.253, 24.491], [9.585, 9.503, 24.122], [2.709, 4.935, 16.673], [9.582, 6.003, 24.118], [0.38, 0.755, 24.49], [7.892, 4.224, 19.14], [1.746, 4.255, 23.017], [2.859, 9.505, 22.731], [0.808, 9.04, 16.837], [5.581, 6.004, 22.534], [6.346, 5.343, 18.753], [8.838, 6.017, 19.017], [9.162, 9.807, 19.02], [8.439, 0.756, 24.546], [4.333, 9.505, 24.12], [6.996, 0.754, 23.02], [6.61, 7.561, 17.549], [0.196, 9.54, 20.478], [8.05, 7.955, 19.008], [4.278, 0.797, 20.359], [2.856, 2.505, 22.732], [2.86, 6.003, 22.731], [5.343, 2.44, 20.471], [5.629, 0.756, 24.492], [1.745, 0.754, 23.016], [2.65, 7.743, 19.107], [4.123, 3.997, 20.214], [8.108, 9.505, 22.737], [1.747, 7.754, 23.017], [1.324, 0.772, 20.892], [8.438, 7.752, 24.545], [0.38, 7.756, 24.489], [6.995, 4.254, 23.017], [1.487, 4.27, 20.877], [6.434, 2.293, 16.733], [0.295, 2.496, 20.364], [1.727, 7.728, 11.838], [4.06, 9.856, 16.769], [5.1, 0.703, 16.635], [1.286, 2.924, 18.709], [7.494, 5.413, 13.184], [9.576, 5.958, 15.408], [8.153, 0.64, 19.644], [10.449, 2.627, 15.666], [6.659, 2.278, 18.854], [1.248, 6.08, 18.986], [10.478, 8.499, 14.991], [5.989, 7.301, 15.964], [4.004, 4.329, 15.904], [9.189, 7.488, 15.556], [1.962, 1.467, 14.117], [5.088, 5.635, 15.451], [0.217, 0.631, 16.938], [2.328, 7.876, 17.06], [1.473, 1.527, 15.813], [2.556, 2.469, 16.459], [3.814, 6.089, 18.869], [6.792, 0.807, 20.946], [6.219, 4.125, 13.449], [9.464, 8.012, 17.255], [4.761, 8.697, 15.728], [9.388, 2.006, 16.891], [4.83, 3.497, 17.14]]}, "structure_after_r2SCAN": {"cell_angstrom": [10.5, 10.5, 30.0], "elements": "Si O Si O O Si Si O Si O O O O Si O Si O O O O Si O Si O O Si Si Si O O O O Si O O Si O O O Si O O O Si O Si O O O O O O O Si Si O O O O O O O Si Si Si O Si O O Si O O O Hf O O O Hf Hf O Hf O O O O O O O O O O Hf O O O Hf O O O Hf O O O O O Hf O O O Hf O Hf O Hf Hf O Hf O O O O O Hf Hf O Hf Hf O O O Hf O Hf Hf O O Hf O O O Hf O Hf Hf O V O O O O V O O O O Ti V V O O O O V O O O Ti O O V O", "tags": "000011000110111111111010000111101010110101001101010011001110000000001100122111212212122122211111112122112221221221221211122211112212211221222111111111111111111111111111111", "positions_angstrom": [[4.75, 7.036, 8.801], [2.42, 5.132, 6.055], [0.911, 1.338, 6.32], [9.968, 1.146, 5.551], [8.315, 0.792, 12.156], [7.212, 5.536, 9.456], [4.015, 5.354, 6.433], [6.361, 6.863, 9.011], [9.177, 10.267, 5.984], [10.277, 8.061, 10.061], [5.743, 0.44, 11.981], [8.077, 5.046, 8.154], [1.888, 3.622, 12.842], [4.321, 0.527, 11.229], [5.887, 4.673, 9.969], [0.107, 8.113, 11.682], [3.223, 4.562, 10.322], [9.658, 7.015, 12.391], [4.542, 0.774, 9.624], [2.25, 8.697, 9.454], [1.794, 4.682, 9.553], [4.184, 5.686, 8.042], [2.931, 8.292, 10.864], [8.884, 2.545, 8.266], [4.571, 6.675, 5.645], [6.017, 2.934, 6.408], [1.333, 4.062, 6.649], [6.965, 1.42, 11.555], [7.933, 7.616, 14.747], [4.192, 3.169, 14.092], [3.639, 9.574, 11.482], [9.097, 10.41, 7.624], [0.51, 3.437, 12.012], [2.568, 8.235, 5.664], [3.506, 1.785, 11.839], [8.727, 3.839, 7.293], [10.384, 9.659, 12.116], [7.035, 1.317, 9.909], [7.56, 3.459, 6.203], [8.808, 5.615, 12.218], [10.188, 4.301, 6.655], [6.658, 2.92, 12.052], [1.618, 2.688, 5.814], [0.97, 7.788, 9.017], [1.403, 6.219, 9.21], [9.817, 0.595, 11.617], [4.386, 8.223, 7.741], [0.189, 1.855, 12.103], [6.209, 0.022, 7.66], [9.818, 0.646, 10.005], [0.701, 8.116, 7.482], [10.209, 9.089, 5.464], [0.736, 3.913, 10.472], [2.988, 2.49, 13.22], [6.171, 10.5, 6.03], [0.667, 1.459, 7.92], [8.244, 5.689, 10.671], [4.875, 5.099, 12.428], [4.099, 7.12, 10.341], [5.818, 1.536, 5.568], [7.659, 10.104, 5.454], [1.819, 3.884, 8.17], [4.148, 8.184, 6.118], [5.887, 1.155, 8.77], [1.2, 8.951, 6.178], [4.926, 4.071, 6.015], [9.696, 1.158, 8.51], [5.078, 9.391, 5.529], [9.786, 4.356, 12.472], [4.624, 4.989, 10.914], [1.77, 10.483, 6.19], [5.759, 2.565, 7.979], [4.597, 7.504, 20.289], [4.719, 2.081, 23.92], [0.719, 9.085, 22.332], [7.11, 3.75, 20.704], [9.866, 3.705, 20.293], [5.708, 9.176, 20.164], [7.385, 7.331, 22.817], [8.566, 0.772, 16.056], [4.722, 5.58, 23.919], [3.576, 0.332, 24.342], [9.635, 0.309, 20.748], [6.018, 7.33, 24.29], [4.589, 8.966, 18.167], [0.721, 5.583, 22.331], [5.97, 9.084, 22.333], [9.857, 7.437, 20.364], [0.766, 3.831, 24.286], [8.495, 2.081, 22.528], [8.498, 5.581, 22.526], [2.902, 4.036, 18.846], [7.132, 7.235, 20.435], [2.889, 10.052, 16.026], [1.66, 8.88, 18.61], [5.698, 5.573, 20.098], [8.648, 3.086, 16.99], [7.263, 9.412, 18.845], [8.826, 3.831, 24.339], [10.82, 5.613, 20.232], [5.967, 2.082, 22.333], [3.578, 7.332, 24.341], [6.782, 2.911, 14.778], [1.878, 7.389, 20.686], [0.716, 2.08, 22.329], [9.971, 2.08, 23.916], [3.575, 3.832, 24.344], [9.664, 1.517, 18.632], [6.017, 3.83, 24.289], [9.974, 9.08, 23.92], [3.127, 4.645, 16.519], [9.97, 5.58, 23.917], [0.769, 0.332, 24.289], [8.3, 3.859, 18.976], [2.134, 3.831, 22.816], [3.248, 9.082, 22.529], [1.288, 8.696, 16.627], [5.97, 5.581, 22.332], [6.823, 5.083, 18.601], [9.313, 5.615, 18.783], [9.569, 9.383, 18.817], [8.828, 0.333, 24.344], [4.721, 9.082, 23.918], [7.384, 0.331, 22.818], [7.082, 7.176, 17.213], [0.604, 9.116, 20.273], [8.465, 7.513, 18.808], [4.69, 0.371, 20.14], [3.245, 2.082, 22.531], [3.248, 5.58, 22.53], [5.743, 2.014, 20.276], [6.018, 0.333, 24.291], [2.134, 0.331, 22.814], [3.066, 7.314, 18.881], [4.534, 3.562, 20.006], [8.496, 9.082, 22.536], [2.136, 7.331, 22.815], [1.703, 0.356, 20.678], [8.827, 7.328, 24.343], [0.768, 7.333, 24.288], [7.383, 3.831, 22.815], [1.895, 3.855, 20.67], [6.861, 1.945, 16.545], [0.693, 2.08, 20.165], [1.732, 7.728, 11.8], [4.518, 9.493, 16.558], [5.542, 0.356, 16.439], [1.682, 2.504, 18.506], [7.546, 5.359, 13.185], [9.874, 5.705, 15.092], [8.542, 0.21, 19.435], [10.964, 2.414, 15.671], [7.06, 1.89, 18.647], [1.677, 5.669, 18.768], [10.96, 8.209, 14.766], [6.478, 7.004, 15.627], [4.41, 4.003, 15.791], [9.615, 7.26, 15.317], [2.261, 1.281, 14.033], [5.535, 5.275, 15.161], [0.638, 0.284, 16.74], [2.799, 7.52, 16.826], [1.931, 1.25, 15.765], [3.103, 2.154, 16.357], [4.225, 5.656, 18.69], [7.193, 0.376, 20.732], [6.282, 4.058, 13.495], [9.923, 7.669, 17.022], [5.198, 8.355, 15.472], [9.805, 1.682, 16.74], [5.291, 3.229, 17.018]]}, "run_times": ["melt and quench of 2 cells with the learned potential PET-MAD, 64 runs (171 atoms): 2,806 to 5,474 s each on 4 vCPUs (AMD EPYC, Intel Xeon).", "r²SCAN relaxation, 127 runs (171 atoms): 115 to 875 s each on 16 vCPUs (AMD EPYC, Intel Xeon).", "HSE06 single point, 4 runs (171 atoms): 516 to 1,240 s each on 16 vCPUs (AMD EPYC, Intel Xeon)."]}